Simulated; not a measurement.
{"formula": "ZrGeAs", "space_group": "P4/nmm", "property": "orbital make-up of the electronic states", "method": {"name": "r²SCAN, with Löwdin's projections of the states", "program": "our DFT code", "known_error": "In our tests on 61 crystals, our DFT code and VASP agreed within 0.05 eV on a centre and 1 point on a share nine times in ten, but another choice of orbitals often changes a share by 10 to 60% of itself, and typically moves a centre by 0.1 eV, or by 0.3 for an early metal's d and 0.7 for a metal's p."}, "notes": ["Our DFT code projects the states on free atoms' orbitals, made orthogonal by Löwdin's method, and our own script averages over energy, so counts and shares are approximate.", "A shell's centre is the mean energy of the middle 80% of its filled states, over all its element's atoms, and its marks are the means around their 10% and 90% points. Its count includes its share of the bonds, so a formally empty shell has one too.", "Energies are from the Fermi level, and states are counted down to −17 eV. A shell may have gaps between its marks, so its centre is a mean and needn't be a level. Weight in a distant band can pull a mark far out, and the centre too.", "Densities of states are of both spins, and are converged to about 5%, except beside narrow peaks and in dips. Those at the Fermi level are averaged over about 0.1 eV, so beside a steep edge they take in its tail.", "The rest of the states lies in shells that aren't named, such as most elements' outer s, or in no orbital, as between the atoms. Most metals' empty p shells aren't projected on, so their neighbours' counts and shares take in part of that weight."], "caution": "The crystal's structure or ground state is in some doubt; see the notes after the results.", "structure": {"origin_choice": 2, "cell": {"a": 3.687, "c": 8.354}, "sites": [["Zr", "2c", 0.25, 0.25, 0.2704], ["Ge", "2a", 0.75, 0.25, 0], ["As", "2c", 0.25, 0.25, 0.6181]], "relaxed_in": "r²SCAN", "starting_structure": "a calculated one from the Alexandria database"}, "values": {"filled_shells": {"Zr 4d": {"electrons_per_atom": 3.1, "centre_eV": null, "lower_mark_eV": null, "upper_mark_eV": -0.6}, "Ge 4s": {"electrons_per_atom": 1.3, "centre_eV": -8.57, "lower_mark_eV": -11.7, "upper_mark_eV": -3.6}, "Ge 4p": {"electrons_per_atom": 2.8, "centre_eV": null, "lower_mark_eV": null, "upper_mark_eV": -0.8}, "As 4s": {"electrons_per_atom": 1.6, "centre_eV": -10.53, "lower_mark_eV": -11.7, "upper_mark_eV": -8.2}, "As 4p": {"electrons_per_atom": 3.6, "centre_eV": -2.56, "lower_mark_eV": -4.6, "upper_mark_eV": -0.9}}, "states_at_the_fermi_level_per_eV_per_atom": 0.3, "mean_states_per_eV_per_atom_in_ranges_from_the_fermi_level": {"−1.5 to 0 eV": 0.59, "−0.3 to 0 eV": 0.33, "0 to 0.3 eV": 0.3, "0 to 1.5 eV": 0.25}, "shares_at_the_fermi_level_percent": {"Zr 4d": 40, "As 4p": 32, "Ge 4p": 21, "Ge 4s": 3, "As 4s": 1, "the rest": 3}, "states_at_the_fermi_level_per_eV_per_atom_of_its_element": {"Zr 4d": 0.36, "Ge 4s": 0.026, "Ge 4p": 0.19, "As 4s": 0.012, "As 4p": 0.29}}, "ground_state": {"method": "r²SCAN", "program": "our DFT code", "energy_above_hull_meV_per_atom": 73, "magnetic_order": "none"}, "notes_on_the_results": {"notes": ["Part of Zr 4d lies far down, among the s bands, which pull its lower mark down to −7.7 eV, and can pull its centre too, which comes out at −2.32 eV, so neither is given as a value.", "Part of Ge 4p lies far down, among the s bands, which pull its lower mark down to −9.0 eV, and can pull its centre too, which comes out at −3.34 eV, so neither is given as a value.", "Within 1.5 eV of the Fermi level the density of states, per eV and atom and averaged over about 0.1 eV, is highest (1.18) at the lower end of that range. Within 1.5 eV of the Fermi level it is lowest (0.12) at +1.30 eV.", "The remaining notes are on the crystal's structure and ground state.", "Learned potentials relaxed some other structures of this formula and put them higher, and DFT didn't calculate them, so one may still be lower."]}, "run_times": {"this_property": ["Our DFT code, r²SCAN single point with density of states (6 atoms, 500 k-points, 2,592-point k-mesh for the density of states): 53 s on 4 vCPUs (Intel Xeon)."]}}